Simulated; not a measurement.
{"step": "H2* → 2 H*", "covered_by": "Cl*, 8 in the cell, or 6.9 a nm²", "face": "NiSi(111)", "about": "Part of a network of reactions for the thermal atomic layer deposition of NiSi on itself. The slab was cut from the crystal at rev-vdW-DF2's lattice (a = 5.156, b = 3.364, c = 5.600 Å), and is 8.2 Å thick, with its lowest 57% of atoms held and Ni and Si outermost. In rev-vdW-DF2 it had the lowest surface energy, by only 1 to 3%, of 39 endings of 9 low-index faces that aren't polar, each in its smallest cell, at chemical potentials midway between those of the film's equilibria with its two neighbouring solids. In rev-vdW-DF2's tests of this slab with Cl, CO and an adatom, a finer k-mesh than the energies' moved an energy of adsorption by up to 0.01 eV (0.8%), a wider cell (where the site was the same) by 0.009 eV (0.7%), and more held layers by 0.03 eV (2.3%), where the percentages are of those energies' mean size.", "method": "Plane-wave PAW DFT in our DFT code. rev-vdW-DF2 made the structures and vibrations, from starts that learned potentials proposed, and r²SCAN+rVV10, optB88-vdW and RPBE are single points on those structures. optB88-vdW is close kin to rev-vdW-DF2, so their agreement shows little. RPBE has no dispersion, so it binds large fragments too weakly, to the slab and to each other. A star marks what is adsorbed. Energies are electronic, with no zero-point energy unless they say so. PET-MAD ran with D3 dispersion. The slab is Ni42Si48, with its lowest 51 atoms held, in a cell of 1.16 nm² by 25 Å, with a dipole correction. Its k-mesh is 2×2 shifted for structures and 3×3 shifted for energies, which are extrapolated from a Gaussian smearing of 0.2 eV. Each energy had a search for lower electronic states. rev-vdW-DF2's also tested for a magnet, and the other methods have spin only where it found one. In a bond or a structure the slab's atoms are marked (s) and the layer's (l), and z is from the slab's highest atom under the layer alone. Atoms count as bonded within 1.22 times the sum of their covalent radii plus 0.1 Å, and hollows of different stacking aren't told apart. Wavenumbers are with the slab held still, so by the reduced mass the stretch of a bond to one of its atoms is too low, by up to about half where that atom is much the lighter. The layer is held still too, so the stretch of a heavy atom's bond to one of its light atoms can be several times too low. The layer's copies are spectators, and whatever the equation names is added to them. Every structure has that same count, which stay whole on the slab but are arranged anew, and its energy is taken against the layer alone, as its own search arranged it, which needn't be the lowest way. What is added can squeeze the spectators into the rest of a small cell, which can cost more than on a wide face at this coverage. Only a metal atom that is added, bare or in a complex, may bond to spectators, and not if one of its ligands is their like. Any other bond to one counts as another species, and so as another step. Whether such a layer would form, or last at a process's temperature, isn't tested here. Each reactant and product is at its lowest found, in a cell of its own with the whole layer. But H2* was sought by landing the free molecule, so a lower form may lie behind a barrier. A path may pass through such a form, and the values still count from the given one.", "the_layer_alone_in_rev-vdW-DF2": {"copies_by_their_bonds": {"Cl to 1 Si": 6, "Cl to 1 Ni and 1 Si": 2}}, "search": "The learned potential PET-MAD began 18 scans and 40 guesses with the bonds half made, tried tops in 112 further arrangements of the spectators, and refined the lowest. DFT tried 2 of its lowest paths, and a lower one may exist. Moves between sites, of the spectators too, are taken to be faster than the step.", "known_errors": ["Against 15 barriers of small molecules on Ru, Rh, Ir and NiAl, derived from measurements (three are those of functionals that match molecular beams, one of them RPBE), the mean absolute error was 0.41 eV (46% of the mean size) in rev-vdW-DF2, 0.50 (55%) in r²SCAN+rVV10, 0.35 (39%) in optB88-vdW and 0.16 (18%) in RPBE. On average rev-vdW-DF2 put the 7 from the gas 0.56 eV (77%) too low, the 5 splittings on the surface 0.29 eV (31%) too low and the 3 recombinations 0.28 eV (22%) too high. In rev-vdW-DF2, 29 differences between them of over 0.2 eV (0.87 on average) were 58% off, and 86% had the right sign. So rev-vdW-DF2 missed our pass mark (0.2 eV and 25%, with differences under 50% off and 85% right in sign). RPBE met it. Trends between faces are barely tested. No measured case had a halogen, a precursor or a large ligand, or was on Mo or a silicide.", "That check is of clean faces. Among spectators only two values were checked, water's binding among O on Ru and CO's barrier to burning among O on Rh (with 0.44 of a layer, against the measured 0.5), and the mean absolute error was 0.18 eV (20% of the mean size) in rev-vdW-DF2, 0.33 (37%) in r²SCAN+rVV10, 0.18 (21%) in optB88-vdW and 0.27 (30%) in RPBE. These are too few for a pass.", "A lower arrangement may exist. A fragment that is no step's reactant has seldom had such a start.", "Of 161 random states and tops on covered faces, a search twice as long from another seed found one lower by over 0.1 eV for 29 (18%), by 1.12 eV at most, and only a higher one for 25. It found one for 1 of the 2 that had none.", "In 14 random cases with no spin in the narrower cells, VASP's r²SCAN+rVV10 gave the saddles' heights over their two ends within 0.008 eV of this program's on average (1.0% of their mean size), and 0.04 eV at worst."], "outcome": "The top is a saddle that was converged on DFT's forces, with a negative curvature along its mode. DFT relaxations from its two sides gave the structures before and after it. Those could stop at 0.05 eV/Å, so either may be a shelf and no true minimum. It's the highest point of a path of several stages, not all of which DFT followed.", "top_above_the_reactants_eV": {"covered": {"rev-vdW-DF2": 0.59, "r²SCAN+rVV10": 0.49, "optB88-vdW": 0.71, "RPBE": 0.8, "range": "0.31 eV, 48% of their mean size (0.22 eV without RPBE)"}, "clean": {"rev-vdW-DF2": 0.18, "r²SCAN+rVV10": 0.09, "optB88-vdW": 0.25, "RPBE": 0.28}}, "top_above_the_free_molecule_eV": {"covered": {"rev-vdW-DF2": 0.51, "r²SCAN+rVV10": 0.42, "optB88-vdW": 0.61, "RPBE": 0.82, "range": "0.40 eV, 68% of their mean size (0.19 eV without RPBE)", "signs": "agree"}, "clean": {"rev-vdW-DF2": 0.12, "r²SCAN+rVV10": 0.03, "optB88-vdW": 0.17, "RPBE": 0.29}}, "top_above_the_products_eV": {"covered": {"rev-vdW-DF2": 0.45, "r²SCAN+rVV10": 0.56, "optB88-vdW": 0.55, "RPBE": 0.54, "range": "0.11 eV, 21% of their mean size (0.11 eV without RPBE)"}, "clean": {"rev-vdW-DF2": 1.33, "r²SCAN+rVV10": 1.52, "optB88-vdW": 1.39, "RPBE": 1.35}}, "reaction_energy_eV": {"covered": {"rev-vdW-DF2": 0.14, "r²SCAN+rVV10": -0.07, "optB88-vdW": 0.16, "RPBE": 0.26, "range": "0.33 eV, 210% of their mean size (0.23 eV without RPBE)", "signs": "differ"}, "clean": {"rev-vdW-DF2": -1.15, "r²SCAN+rVV10": -1.43, "optB88-vdW": -1.15, "RPBE": -1.08}}, "rise_of_the_top_from_the_clean_face_eV": {"rev-vdW-DF2": 0.39, "r²SCAN+rVV10": 0.39, "optB88-vdW": 0.44, "RPBE": 0.53, "range": "0.14 eV, 32% of their mean size (0.05 eV without RPBE)", "signs": "agree"}, "rates": {"about": "By transition-state theory, at kT/h over the highest in free energy of the top and the two sides, with no tunnelling, diffusion or count of equivalent paths. Where two fragments meet, a constant is per site, and is to be multiplied by both coverages. The adsorbate's atoms vibrate harmonically on a rigid slab, with imaginary modes and those under 50 cm⁻¹ raised to that, which understates the entropy of what is loosely bound. They leave out the layer's own vibrations and the entropy of its arrangements.", "°C": [200, 300, 400], "forward": {"rev-vdW-DF2_zero_point_change_to_the_top_eV": 0.01, "rev-vdW-DF2_prefactor_over_the_top_at_300_°C_per_s": "4.9e+10", "log10_rate_constant_per_s": {"rev-vdW-DF2": [4.5, 5.5, 6.2], "r²SCAN+rVV10": [5.6, 6.4, 6.9], "optB88-vdW": [3.1, 4.4, 5.2], "RPBE": [2.2, 3.6, 4.6], "range": [3.4, 2.8, 2.3], "range_without_RPBE": [2.5, 2.0, 1.7]}}, "backward": {"rev-vdW-DF2_zero_point_change_to_the_top_eV": -0.08, "rev-vdW-DF2_prefactor_over_the_top_at_300_°C_per_s": "1.7e+13", "log10_rate_constant_per_s": {"rev-vdW-DF2": [9.2, 10.0, 10.5], "r²SCAN+rVV10": [8.0, 9.0, 9.7], "optB88-vdW": [8.1, 9.1, 9.8], "RPBE": [8.2, 9.1, 9.8], "range": [1.2, 1.0, 0.8], "range_without_RPBE": [1.2, 1.0, 0.8]}}, "from_the_gas": {"about": "Of an ideal gas that is trapped at every collision, and then either leaves or takes this step, on 15 sites a nm². It assumes a free way to where the path begins, which may be a ready hole in the layer, so the real chance may be orders of magnitude lower.", "collisions_per_site_and_s_at_10_Pa": [57000.0, 52000.0, 48000.0], "log10_chance_per_collision_if_the_way_in_is_free": {"rev-vdW-DF2": [-7.1, -6.1, -5.4], "r²SCAN+rVV10": [-6.2, -5.3, -4.7], "optB88-vdW": [-8.2, -7.0, -6.1], "RPBE": [-10.5, -8.9, -7.8], "range": [4.3, 3.6, 3.1], "range_without_RPBE": [2.0, 1.7, 1.4]}}}, "in_rev-vdW-DF2": {"apart": {"H2*": "it lies clear of the slab", "H*": "H to 1 Si"}, "along_the_path": {"before": {"eV_against_the_top_on_the_structures_mesh": -0.49, "parting_H1–H2_Å": 0.82, "bonded": "H to 1 Ni (×2)"}, "top": {"eV_against_the_top_on_the_structures_mesh": 0.0, "parting_H1–H2_Å": 1.55, "bonded": "H to 1 Ni (×2)"}, "after": {"eV_against_the_top_on_the_structures_mesh": -0.12, "parting_H1–H2_Å": 2.29, "bonded": "H to 1 Ni and 1 Si (×2)"}}, "at_the_top": {"bonds_to_the_slab_Å": {"H1–Ni(s)": [1.49], "H2–Ni(s)": [1.49]}, "bader_charge_e": -0.13, "bader_charges_e": {"H1": -0.06, "H2": -0.07}, "work_function_eV": {"the_layer_alone": 5.57, "with_it": 5.52}, "wavenumbers_cm-1": "616i 289 361 501 1886 1974", "to_the_nearest_spectators_Å": ["H2–Cl(l) 2.55", "H2–Cl(l) 2.85", "H1–Cl(l) 3.67"], "structure_Å": "H1 0.00 0.00 0.97; H2 -1.50 -0.34 1.19; Ni(s) -0.94 -0.12 -0.18; Cl(l) -3.86 -0.93 1.94; Cl(l) -1.82 2.33 2.12; Cl(l) 3.36 -1.02 2.03"}}, "notes": ["The two faces' tops are bound in unlike ways, so their difference includes a change of path."], "run_times": ["a search for a fragment's layers with the learned potential PET-MAD (106 atoms): 2,197 s on 16 vCPUs (AMD EPYC).", "anneals by molecular dynamics, and relaxations with a learned potential, and not DFT (98 atoms): 112 s on one shared H100.", "relaxations with a learned potential, and not DFT (98 atoms): 1 s on one shared H100.", "rev-vdW-DF2 relaxation of a slab in our DFT code, 5 runs (98 atoms): 70 to 90 s each on 16 vCPUs (AMD EPYC).", "rev-vdW-DF2 single point on a slab in our DFT code, with a search for lower electronic states, 3 runs (98 to 100 atoms): 60 to 374 s each on 16 vCPUs (AMD EPYC, Intel Xeon).", "a search for a fragment's poses with the learned potential PET-MAD (92 atoms): 109 s on 16 vCPUs (AMD EPYC).", "a search for a step's saddles with the learned potential PET-MAD, 2 runs (92 to 100 atoms): 1,370 to 2,574 s each on 16 vCPUs (AMD EPYC, Intel Xeon).", "a search for a fragment's poses among spectators with the learned potential PET-MAD (100 atoms): 299 s on 16 vCPUs (AMD EPYC).", "rev-vdW-DF2 search for a saddle and its ends in our DFT code, with the learned potential PET-MAD choosing the steps (100 atoms): 1,158 s on 16 vCPUs (Intel Xeon).", "r²SCAN+rVV10 single point on a slab in our DFT code, with a search for lower electronic states, 2 runs (98 to 100 atoms): 278 to 368 s each on 16 vCPUs (AMD EPYC, Intel Xeon).", "optB88-vdW single point on a slab in our DFT code, with a search for lower electronic states, 2 runs (98 to 100 atoms): 86 to 207 s each on 16 vCPUs (AMD EPYC, Intel Xeon).", "RPBE single point on a slab in our DFT code, with a search for lower electronic states, 2 runs (98 to 100 atoms): 53 to 68 s each on 16 vCPUs (AMD EPYC, Intel Xeon).", "rev-vdW-DF2 force constants of an adsorbate by finite differences in our DFT code (100 atoms): 114 s on 16 vCPUs (AMD EPYC)."]}